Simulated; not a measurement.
{"material": "HfH₂ on 4H-SiC(000-1)", "family": "contacts to silicon carbide", "design": {"semiconductor": "4H-SiC", "face": "(000-1)", "contact": "HfH2"}, "name": "HfH₂ on 4H-SiC(000-1)", "semiconductor": "4H-SiC", "semiconductor_face": "(000-1)", "contact": "HfH2", "contact_structure": "relaxed from COD 2310961", "contact_space_group": "I4/mmm", "spin": "none, so any magnetic order is left out", "terminating_element": null, "segregated_element": null, "method": "Periodic cells of alternating semiconductor and contact, each with two interfaces and its own orientation of the contact, which takes the strain. The learned potential PET-MAD chose each cell's endings and arrangement. Our DFT code then relaxed all but the semiconductor's middle in r²SCAN (PAW, 480 eV). A barrier joins r²SCAN's Fermi level to the bulk's HSE06 band edges through the electrostatic potential in that middle, with spin–orbit coupling in the valence edge. It is the named face's, and the interface energy is the mean of that face's and the opposite one's. The interface energy is against the bulk semiconductor and the strained contact, whose strain energy is the learned potential's, at the chemical potentials given, which are in the middle of any range that is left free, and against the pure element for any added atoms. That with no reservoir has each cell at the potentials that favour it least, of those that the two crystals allow. A relaxation has settled once its forces are under 0.12 eV/Å and the next step promises under 0.03 eV, or once they are under 0.35 eV/Å and two steps have gained under 0.03 eV.", "check_against_measurements": {"summary": "This method failed its comparison with measurements on such contacts. Against 8 published barriers of cleanly laid or reacted contacts on bare 6H-SiC, it was 0.39 eV off (root mean square), and 0.18 eV too high on average. Seven more, on oxygen-covered 3C-SiC, were 0.71 eV too low. Over all 15, the difference between two contacts was 0.51 eV off, which is worse than the 0.41 eV of predicting none, and had the right sign in only 12 of 23 pairs that differ by 0.2 eV or more. Most compounds, and interface energies, are unchecked. The calculated gaps are 0.11 to 0.14 eV under the measured ones in Hara's thesis (Kyoto University). So these values are this method's, and aren't known to be a real contact's.", "properties": {}}, "notes": ["on this polar face the barrier is rough, as the potential's slope in the semiconductor's middle is followed in a straight line to the face", "every interface is clean and at 0 K; the search lets the outer 3 to 4 Å of each crystal mix, which for a reactive metal can take up most or all of the contact, as that may be only 11 Å thick", "the search is short and can miss the lowest arrangement, and the barriers have no image lowering or band bending", "the k-mesh is shifted to leave out the zone's centre, so states at a band's very edge aren't sampled; a negative barrier means that the Fermi level lies in the band, and its size is rough", "VASP supplied the band edges' small steps from the k-mesh to the true extrema, and the spin–orbit shift", "the search could add or remove outer atoms, so the element that meets the contact needn't be the one that usually ends this face"], "caution": "Some of these results are doubtful; see the notes after them.", "electron_barrier_eV": 1.68, "hole_barrier_eV": 1.46, "hse06_band_gap_eV": 3.14, "interface_energy_J_per_m2": 2.04, "interface_energy_with_no_reservoir_J_per_m2": 2.11, "values_are": "means over the cells", "cells_without_a_result": 0, "barrier_standard_error_eV": 0.14, "barrier_standard_error_is": "from the 0.27 eV by which such a contact's cells usually scatter", "chemical_potentials_against_the_elements_eV": {"Si": -0.36, "C": -0.36, "Hf": -0.8, "H": -0.4}, "cells": [{"contact_face": "(100)", "contact_strains_percent": [0.3, -1.4], "area_angstrom2": 73.7, "formula": "C81H81Hf40Si81", "electron_barrier_eV": 1.85, "hole_barrier_eV": 1.29, "interface_energy_J_per_m2": 1.98, "rough_electron_barrier_at_the_opposite_face_eV": 1.79, "k_mesh": [4, 4, 1], "largest_force_eV_per_angstrom": 0.281, "relaxation_settled": true, "thickest_mixed_layer_angstrom": 0.0, "contact_atoms": 121, "contact_atoms_over_3.6_angstrom_from_the_semiconductors": 90, "structure_from_the_learned_potential": {"lattice_angstrom": [[-7.689, -2.664, 0.0], [4.614, -7.991, 0.0], [-0.18, 0.97, 37.38]], "species": ["H", "H", "H", "Hf", "H", "H", "H", "Hf", "Hf", "Hf", "H", "H", "H", "H", "Hf", "H", "H", "H", "H", "H", "H", "H", "H", "H", "Hf", "H", "Hf", "Hf", "Hf", "Hf", "H", "Si", "Si", "Si", "Si", "Si", "Si", "Si", "Si", "Si", "C", "C", "C", "C", "C", "C", "C", "C", "C", "Si", "Si", "Si", "Si", "Si", "Si", "Si", "Si", "Si", "C", "C", "C", "C", "C", "C", "C", "C", "C", "Si", "Si", "Si", "Si", "Si", "Si", "Si", "Si", "Si", "C", "C", "C", "C", "C", "C", "C", "C", "C", "Si", "Si", "Si", "Si", "Si", "Si", "Si", "Si", "Si", "C", "C", "C", "C", "C", "C", "C", "C", "C", "Si", "Si", "Si", "Si", "Si", "Si", "Si", "Si", "Si", "C", "C", "C", "C", "C", "C", "C", "C", "C", "Si", "Si", "Si", "Si", "Si", "Si", "Si", "Si", "Si", "C", "C", "C", "C", "C", "C", "C", "C", "C", "Si", "Si", "Si", "Si", "Si", "Si", "Si", "Si", "Si", "C", "C", "C", "C", "C", "C", "C", "C", "C", "Si", "Si", "Si", "Si", "Si", "Si", "Si", "Si", "Si", "C", "C", "C", "C", "C", "C", "C", "C", "C", "Si", "Si", "Si", "Si", "Si", "Si", "Si", "Si", "Si", "C", "C", "C", "C", "C", "C", "C", "C", "C", "Hf", "Hf", "Hf", "Hf", "Hf", "H", "H", "H", "H", "H", "H", "H", "H", "H", "H", "H", "H", "H", "Hf", "Hf", "H", "H", "H", "H", "H", "H", "Hf", "Hf", "H", "Hf", "H", "H", "H", "H", "H", "Hf", "Hf", "Hf", "Hf", "Hf", "H", "H", "H", "H", "H", "H", "H", "H", "H", "H", "Hf", "Hf", "Hf", "Hf", "Hf", "H", "H", "H", "H", "H", "H", "H", "H", "H", "H", "Hf", "Hf", "Hf", "Hf", "Hf", "H", "H", "H", "H", "H", "H", "H", "H", "H", "H", "Hf", "Hf", "Hf", "Hf", "Hf", "H", "H", "H", "H", "H"], "cartesian_positions_angstrom": [[-4.602, -3.575, -14.607], [-2.436, -0.887, -14.602], [-6.258, -2.243, -14.582], [-6.529, -4.255, -14.606], [-0.766, -2.235, -14.593], [0.906, -3.604, -14.538], [0.511, -7.528, -14.516], [-4.322, -1.565, -14.56], [2.454, -6.866, -14.518], [-1.038, -4.253, -14.521], [-1.192, -6.271, -14.476], [2.63, -4.855, -14.488], [-2.968, -4.877, -14.492], [-3.288, -8.925, -14.473], [-3.121, -6.902, -14.478], [-5.736, -4.935, -13.008], [-1.931, -3.532, -12.932], [-2.204, -7.628, -12.902], [-0.199, -4.905, -12.916], [3.448, -7.482, -12.903], [-3.448, -2.203, -12.922], [0.418, -0.973, -12.914], [-4.081, -6.215, -12.86], [1.59, -6.236, -12.838], [-1.543, -1.472, -12.859], [-0.359, -8.917, -12.825], [-3.936, -4.182, -12.666], [1.673, -4.244, -12.657], [-2.177, -9.668, -12.655], [-0.262, -6.931, -12.601], [-4.563, -7.989, -11.789], [1.553, -8.031, -10.461], [-4.622, -2.661, -10.418], [-6.14, -5.327, -10.398], [-2.994, -5.313, -10.41], [-1.552, -2.638, -10.397], [0.02, -5.3, -10.379], [-1.568, -7.992, -10.377], [-0.077, -0.042, -10.363], [-4.59, -7.996, -10.246], [0.007, -7.112, -9.834], [-1.57, -9.784, -9.821], [-4.591, -4.437, -9.808], [1.56, -4.436, -9.75], [-3.11, -1.769, -9.743], [0.016, -1.794, -9.735], [-1.495, -4.412, -9.748], [-3.065, -7.082, -9.746], [3.038, -7.107, -9.735], [0.002, -7.102, -7.903], [-4.597, -4.431, -7.896], [-1.551, -9.772, -7.894], [-3.084, -1.773, -7.87], [-1.524, -4.428, -7.865], [0.005, -1.781, -7.856], [-3.068, -7.093, -7.851], [3.061, -7.112, -7.848], [1.541, -4.43, -7.848], [-0.015, -8.872, -7.274], [-6.142, -3.548, -7.267], [-1.526, -6.211, -7.263], [1.527, -6.214, -7.255], [-3.08, -8.879, -7.261], [-4.61, -6.204, -7.255], [-3.071, -3.549, -7.257], [-1.54, -0.893, -7.246], [0.01, -3.549, -7.236], [-3.076, -8.879, -5.354], [-6.146, -3.547, -5.359], [-0.006, -8.876, -5.362], [1.533, -6.214, -5.35], [-4.612, -6.208, -5.351], [-3.076, -3.55, -5.355], [-1.54, -0.889, -5.348], [-1.531, -6.213, -5.355], [0.002, -3.548, -5.342], [-1.539, -9.765, -4.727], [-4.612, -4.436, -4.724], [-3.081, -1.773, -4.727], [3.074, -7.101, -4.727], [-3.073, -7.101, -4.729], [-1.538, -4.438, -4.724], [0.004, -1.771, -4.724], [-0.001, -7.104, -4.724], [1.541, -4.438, -4.723], [-1.538, -9.767, -2.832], [-4.614, -4.44, -2.832], [-3.076, -1.776, -2.832], [3.076, -7.103, -2.832], [-3.076, -7.103, -2.832], [-1.538, -4.44, -2.832], [0.0, -1.776, -2.832], [0.0, -7.103, -2.832], [1.538, -4.44, -2.832], [-4.614, -2.664, -2.209], [-3.076, -5.327, -2.209], [-1.538, -2.664, -2.209], [0.0, 0.0, -2.209], [-1.538, -7.991, -2.209], [0.0, -5.327, -2.209], [1.538, -2.664, -2.209], [1.538, -7.991, -2.209], [3.076, -5.327, -2.209], [-4.614, -2.664, -0.315], [-3.076, -5.327, -0.315], [-1.538, -2.664, -0.315], [0.0, 0.0, -0.315], [-1.538, -7.991, -0.315], [0.0, -5.327, -0.315], [1.538, -2.664, -0.315], [1.538, -7.991, -0.315], [3.076, -5.327, -0.315], [-1.538, -9.767, 0.315], [-4.614, -4.44, 0.315], [-3.076, -1.776, 0.315], [3.076, -7.103, 0.315], [-3.076, -7.103, 0.315], [-1.538, -4.44, 0.315], [0.0, -1.776, 0.315], [0.0, -7.103, 0.315], [1.538, -4.44, 0.315], [-1.538, -9.767, 2.203], [-4.614, -4.44, 2.203], [-3.076, -1.776, 2.203], [3.076, -7.103, 2.203], [-3.076, -7.103, 2.203], [-1.538, -4.44, 2.203], [0.0, -1.776, 2.203], [0.0, -7.103, 2.203], [1.538, -4.44, 2.203], [-3.076, -8.879, 2.826], [-6.152, -3.552, 2.826], [0.0, -8.879, 2.826], [1.538, -6.215, 2.826], [-4.614, -6.215, 2.826], [-3.076, -3.552, 2.826], [-1.538, -0.888, 2.826], [-1.538, -6.215, 2.826], [0.0, -3.552, 2.826], [-3.072, -8.88, 4.724], [-6.154, -3.549, 4.725], [-0.004, -8.88, 4.726], [1.538, -6.216, 4.726], [-4.615, -6.219, 4.725], [-3.079, -3.555, 4.722], [-1.537, -0.891, 4.724], [-1.532, -6.214, 4.721], [0.002, -3.548, 4.723], [-1.538, -9.769, 5.37], [-4.622, -4.442, 5.348], [-3.08, -1.779, 5.348], [3.08, -7.108, 5.349], [-3.068, -7.103, 5.347], [-1.535, -4.436, 5.348], [0.002, -1.773, 5.364], [-0.0, -7.106, 5.359], [1.532, -4.44, 5.355], [-3.087, -1.781, 7.233], [-3.063, -7.101, 7.233], [3.081, -7.107, 7.236], [-1.531, -4.434, 7.235], [-4.635, -4.445, 7.237], [1.523, -4.445, 7.251], [-0.003, -7.111, 7.257], [0.011, -1.774, 7.263], [-1.53, -9.773, 7.274], [-4.607, -7.985, 7.809], [-3.082, -5.309, 7.811], [1.546, -8.001, 7.842], [-1.543, -2.649, 7.846], [-0.017, -5.343, 7.878], [-4.607, -2.683, 7.882], [-3.073, -10.653, 7.891], [-1.535, -8.001, 7.893], [1.532, -2.68, 7.891], [-3.091, -5.26, 9.681], [-4.572, -7.94, 9.687], [-1.58, -2.605, 9.727], [1.591, -7.991, 9.74], [4.567, -7.939, 9.804], [-4.582, -2.728, 9.807], [-0.033, -5.355, 9.807], [-1.563, -7.971, 9.82], [1.532, -2.746, 9.832], [-3.073, -7.007, 10.33], [3.067, -7.014, 10.374], [1.529, -4.537, 10.376], [-1.57, -4.389, 10.38], [0.056, -7.154, 10.422], [-0.007, -1.79, 10.438], [-1.489, -9.804, 10.447], [-3.093, -1.757, 10.464], [-4.65, -4.506, 10.477], [1.944, -5.998, 12.101], [0.036, -8.75, 12.11], [-6.534, -3.426, 12.186], [-3.358, -5.944, 12.299], [-1.152, -3.237, 12.32], [1.879, -7.995, 12.489], [-4.707, -2.719, 12.515], [-3.688, -7.984, 12.542], [0.795, -2.731, 12.563], [-3.034, -3.942, 12.589], [-1.425, -5.312, 12.614], [-0.848, -1.266, 12.593], [-5.223, -6.691, 12.627], [-1.813, -9.411, 12.685], [0.242, -6.754, 12.738], [2.963, -6.6, 14.039], [0.855, -9.268, 14.078], [-7.56, -2.668, 14.084], [2.803, -8.606, 14.121], [-2.779, -8.642, 14.132], [-2.548, -6.623, 14.134], [-2.016, -2.636, 14.14], [-0.359, -3.946, 14.147], [-5.865, -3.958, 14.128], [-0.847, -7.994, 14.128], [1.304, -5.323, 14.131], [-3.925, -3.302, 14.188], [1.589, -3.324, 14.191], [-4.194, -5.312, 14.187], [-0.627, -5.974, 14.212], [-3.112, -3.962, 15.94], [-5.275, -6.638, 15.941], [-1.903, -9.288, 15.898], [0.255, -6.638, 15.937], [-0.973, -1.286, 15.886], [-3.364, -5.971, 15.905], [2.17, -5.98, 15.855], [-6.742, -3.299, 15.856], [0.017, -8.641, 15.856], [-1.195, -3.292, 15.9], [-3.604, -7.978, 15.913], [1.935, -7.983, 15.888], [0.722, -2.642, 15.928], [-4.818, -2.652, 15.911], [-1.452, -5.296, 15.963], [0.87, -9.28, 17.613], [-5.89, -3.953, 17.609], [-2.505, -6.619, 17.647], [-0.348, -3.955, 17.637], [3.022, -6.614, 17.615], [-3.969, -3.298, 17.643], [1.572, -3.301, 17.646], [-2.744, -8.626, 17.628], [-0.582, -5.965, 17.655], [-1.822, -0.632, 17.617], [-4.194, -5.308, 17.649], [1.343, -5.314, 17.622], [-7.585, -2.644, 17.606], [-0.818, -7.976, 17.616], [-2.044, -2.644, 17.637], [0.267, -6.607, 19.386], [-1.892, -9.271, 19.362], [-3.107, -3.949, 19.366], [-0.961, -1.286, 19.339], [-5.26, -6.608, 19.379], [0.029, -8.617, 19.35], [-6.73, -3.291, 19.337], [-3.337, -5.956, 19.384], [-1.184, -3.296, 19.369], [2.191, -5.952, 19.361], [-4.806, -2.636, 19.368], [0.738, -2.64, 19.379], [-3.572, -7.965, 19.37], [-1.412, -5.305, 19.392], [1.954, -7.961, 19.343], [-0.33, -3.936, 21.104], [-2.479, -6.593, 21.128], [0.897, -9.27, 21.06], [3.06, -6.587, 21.094], [-5.864, -3.953, 21.048], [-0.557, -5.94, 21.141], [-2.711, -8.593, 21.113], [-3.946, -3.29, 21.104], [-1.8, -0.611, 21.062], [1.595, -3.292, 21.121], [-0.784, -7.945, 21.086], [-7.574, -2.613, 21.043], [-4.173, -5.296, 21.122], [-2.035, -2.62, 21.079], [1.368, -5.294, 21.11]]}, "structure_relaxed_in_r2scan": {"lattice_angstrom": [[-7.689, -2.664, 0.0], [4.614, -7.991, 0.0], [-0.204, 0.898, 37.632]], "species": ["H", "H", "H", "Hf", "H", "H", "H", "Hf", "Hf", "Hf", "H", "H", "H", "H", "Hf", "H", "H", "H", "H", "H", "H", "H", "H", "H", "Hf", "H", "Hf", "Hf", "Hf", "Hf", "H", "Si", "Si", "Si", "Si", "Si", "Si", "Si", "Si", "Si", "C", "C", "C", "C", "C", "C", "C", "C", "C", "Si", "Si", "Si", "Si", "Si", "Si", "Si", "Si", "Si", "C", "C", "C", "C", "C", "C", "C", "C", "C", "Si", "Si", "Si", "Si", "Si", "Si", "Si", "Si", "Si", "C", "C", "C", "C", "C", "C", "C", "C", "C", "Si", "Si", "Si", "Si", "Si", "Si", "Si", "Si", "Si", "C", "C", "C", "C", "C", "C", "C", "C", "C", "Si", "Si", "Si", "Si", "Si", "Si", "Si", "Si", "Si", "C", "C", "C", "C", "C", "C", "C", "C", "C", "Si", "Si", "Si", "Si", "Si", "Si", "Si", "Si", "Si", "C", "C", "C", "C", "C", "C", "C", "C", "C", "Si", "Si", "Si", "Si", "Si", "Si", "Si", "Si", "Si", "C", "C", "C", "C", "C", "C", "C", "C", "C", "Si", "Si", "Si", "Si", "Si", "Si", "Si", "Si", "Si", "C", "C", "C", "C", "C", "C", "C", "C", "C", "Si", "Si", "Si", "Si", "Si", "Si", "Si", "Si", "Si", "C", "C", "C", "C", "C", "C", "C", "C", "C", "Hf", "Hf", "Hf", "Hf", "Hf", "H", "H", "H", "H", "H", "H", "H", "H", "H", "H", "H", "H", "H", "Hf", "Hf", "H", "H", "H", "H", "H", "H", "Hf", "Hf", "H", "Hf", "H", "H", "H", "H", "H", "Hf", "Hf", "Hf", "Hf", "Hf", "H", "H", "H", "H", "H", "H", "H", "H", "H", "H", "Hf", "Hf", "Hf", "Hf", "Hf", "H", "H", "H", "H", "H", "H", "H", "H", "H", "H", "Hf", "Hf", "Hf", "Hf", "Hf", "H", "H", "H", "H", "H", "H", "H", "H", "H", "H", "Hf", "Hf", "Hf", "Hf", "Hf", "H", "H", "H", "H", "H"], "cartesian_positions_angstrom": [[-4.599, -3.515, -14.77], [-2.426, -0.832, -14.742], [-6.266, -2.173, -14.741], [-6.532, -4.19, -14.735], [-0.778, -2.159, -14.722], [0.932, -3.536, -14.71], [0.5, -7.472, -14.662], [-4.335, -1.512, -14.74], [2.456, -6.812, -14.7], [-1.009, -4.194, -14.664], [-1.165, -6.201, -14.654], [2.649, -4.806, -14.664], [-2.934, -4.828, -14.659], [-3.286, -8.851, -14.648], [-3.083, -6.842, -14.63], [-5.729, -4.857, -13.117], [-1.901, -3.5, -13.07], [-2.16, -7.521, -13.049], [-0.172, -4.965, -13.097], [3.376, -7.408, -13.078], [-3.463, -2.169, -13.116], [0.36, -0.867, -13.101], [-4.074, -6.184, -13.026], [1.636, -6.166, -13.04], [-1.592, -1.412, -12.923], [-0.46, -8.918, -13.058], [-3.887, -4.156, -12.807], [1.658, -4.174, -12.856], [-2.316, -9.554, -12.898], [-0.12, -7.006, -12.638], [-4.642, -7.933, -11.79], [1.57, -8.057, -10.467], [-4.604, -2.735, -10.417], [-6.113, -5.368, -10.406], [-3.07, -5.279, -10.429], [-1.562, -2.626, -10.446], [0.047, -5.28, -10.411], [-1.57, -8.052, -10.429], [-0.042, -0.026, -10.427], [-4.62, -7.987, -10.253], [-0.002, -7.117, -9.865], [-1.54, -9.812, -9.774], [-4.617, -4.47, -9.688], [1.556, -4.453, -9.666], [-3.11, -1.796, -9.724], [0.022, -1.795, -9.772], [-1.507, -4.419, -9.79], [-3.064, -7.095, -9.787], [3.058, -7.109, -9.75], [-0.003, -7.111, -7.909], [-4.612, -4.452, -7.834], [-1.542, -9.788, -7.876], [-3.09, -1.785, -7.866], [-1.526, -4.43, -7.895], [0.011, -1.784, -7.882], [-3.067, -7.1, -7.879], [3.068, -7.117, -7.863], [1.538, -4.444, -7.809], [-0.012, -8.876, -7.26], [-6.152, -3.558, -7.23], [-1.529, -6.214, -7.274], [1.527, -6.234, -7.244], [-3.076, -8.884, -7.259], [-4.602, -6.229, -7.221], [-3.068, -3.56, -7.241], [-1.537, -0.9, -7.253], [0.001, -3.551, -7.232], [-3.075, -8.882, -5.358], [-6.153, -3.554, -5.344], [-0.005, -8.878, -5.358], [1.532, -6.227, -5.349], [-4.606, -6.222, -5.338], [-3.071, -3.556, -5.351], [-1.536, -0.893, -5.356], [-1.533, -6.217, -5.363], [-0.002, -3.551, -5.345], [-1.539, -9.768, -4.721], [-4.612, -4.442, -4.717], [-3.078, -1.776, -4.726], [3.077, -7.107, -4.725], [-3.067, -7.107, -4.722], [-1.536, -4.444, -4.72], [-0.001, -1.778, -4.716], [-0.003, -7.107, -4.72], [1.538, -4.446, -4.721], [-1.538, -9.767, -2.832], [-4.614, -4.44, -2.832], [-3.076, -1.776, -2.832], [3.076, -7.103, -2.832], [-3.076, -7.103, -2.832], [-1.538, -4.44, -2.832], [0.0, -1.776, -2.832], [0.0, -7.103, -2.832], [1.538, -4.44, -2.832], [-4.614, -2.664, -2.209], [-3.076, -5.327, -2.209], [-1.538, -2.664, -2.209], [0.0, 0.0, -2.209], [-1.538, -7.991, -2.209], [0.0, -5.327, -2.209], [1.538, -2.664, -2.209], [1.538, -7.991, -2.209], [3.076, -5.327, -2.209], [-4.614, -2.664, -0.315], [-3.076, -5.327, -0.315], [-1.538, -2.664, -0.315], [0.0, 0.0, -0.315], [-1.538, -7.991, -0.315], [0.0, -5.327, -0.315], [1.538, -2.664, -0.315], [1.538, -7.991, -0.315], [3.076, -5.327, -0.315], [-1.538, -9.767, 0.315], [-4.614, -4.44, 0.315], [-3.076, -1.776, 0.315], [3.076, -7.103, 0.315], [-3.076, -7.103, 0.315], [-1.538, -4.44, 0.315], [0.0, -1.776, 0.315], [0.0, -7.103, 0.315], [1.538, -4.44, 0.315], [-1.538, -9.767, 2.203], [-4.614, -4.44, 2.203], [-3.076, -1.776, 2.203], [3.076, -7.103, 2.203], [-3.076, -7.103, 2.203], [-1.538, -4.44, 2.203], [0.0, -1.776, 2.203], [0.0, -7.103, 2.203], [1.538, -4.44, 2.203], [-3.076, -8.879, 2.826], [-6.152, -3.552, 2.826], [0.0, -8.879, 2.826], [1.538, -6.215, 2.826], [-4.614, -6.215, 2.826], [-3.076, -3.552, 2.826], [-1.538, -0.888, 2.826], [-1.538, -6.215, 2.826], [0.0, -3.552, 2.826], [-3.072, -8.88, 4.72], [-6.155, -3.55, 4.722], [-0.004, -8.88, 4.723], [1.537, -6.217, 4.723], [-4.617, -6.218, 4.721], [-3.08, -3.554, 4.718], [-1.538, -0.891, 4.72], [-1.534, -6.212, 4.716], [0.0, -3.547, 4.718], [-1.539, -9.768, 5.366], [-4.622, -4.442, 5.345], [-3.079, -1.78, 5.344], [3.082, -7.107, 5.344], [-3.067, -7.102, 5.341], [-1.535, -4.434, 5.345], [0.001, -1.772, 5.361], [-0.003, -7.105, 5.355], [1.53, -4.44, 5.35], [-3.085, -1.778, 7.228], [-3.064, -7.099, 7.223], [3.083, -7.105, 7.227], [-1.532, -4.432, 7.229], [-4.633, -4.443, 7.23], [1.521, -4.442, 7.24], [-0.005, -7.107, 7.248], [0.008, -1.774, 7.258], [-1.533, -9.772, 7.266], [-4.608, -7.981, 7.797], [-3.079, -5.308, 7.808], [1.545, -7.994, 7.828], [-1.542, -2.648, 7.856], [-0.019, -5.339, 7.878], [-4.609, -2.681, 7.869], [-3.073, -10.654, 7.897], [-1.537, -7.999, 7.895], [1.53, -2.679, 7.886], [-3.089, -5.267, 9.671], [-4.578, -7.945, 9.664], [-1.59, -2.598, 9.736], [1.577, -7.98, 9.713], [4.566, -7.941, 9.806], [-4.588, -2.718, 9.782], [-0.025, -5.35, 9.801], [-1.569, -7.972, 9.816], [1.541, -2.734, 9.813], [-3.086, -7.014, 10.333], [3.057, -7.016, 10.358], [1.538, -4.526, 10.378], [-1.572, -4.391, 10.392], [0.049, -7.149, 10.418], [-0.002, -1.793, 10.456], [-1.489, -9.804, 10.456], [-3.11, -1.738, 10.428], [-4.636, -4.497, 10.457], [1.994, -5.956, 12.108], [0.042, -8.714, 12.101], [-6.549, -3.416, 12.208], [-3.39, -5.901, 12.279], [-1.13, -3.274, 12.323], [1.899, -7.981, 12.546], [-4.726, -2.686, 12.58], [-3.684, -7.988, 12.586], [0.781, -2.711, 12.623], [-3.041, -3.919, 12.611], [-1.445, -5.334, 12.626], [-0.871, -1.268, 12.624], [-5.237, -6.656, 12.651], [-1.837, -9.391, 12.697], [0.263, -6.729, 12.741], [2.988, -6.617, 14.14], [0.869, -9.271, 14.141], [-7.542, -2.671, 14.151], [2.822, -8.626, 14.178], [-2.758, -8.645, 14.179], [-2.557, -6.626, 14.188], [-2.002, -2.646, 14.181], [-0.372, -3.954, 14.218], [-5.874, -3.954, 14.198], [-0.824, -7.994, 14.202], [1.317, -5.323, 14.207], [-3.927, -3.305, 14.224], [1.576, -3.319, 14.234], [-4.194, -5.31, 14.238], [-0.631, -5.976, 14.227], [-3.112, -3.966, 15.998], [-5.269, -6.643, 15.997], [-1.888, -9.289, 15.962], [0.261, -6.636, 15.984], [-0.96, -1.288, 15.961], [-3.361, -5.976, 15.955], [2.176, -5.983, 15.923], [-6.729, -3.296, 15.94], [0.029, -8.635, 15.93], [-1.2, -3.288, 15.966], [-3.599, -7.973, 15.97], [1.942, -7.976, 15.957], [0.719, -2.639, 15.988], [-4.812, -2.646, 15.975], [-1.448, -5.294, 16.0], [0.881, -9.28, 17.691], [-5.88, -3.953, 17.694], [-2.5, -6.617, 17.704], [-0.344, -3.95, 17.706], [3.033, -6.615, 17.684], [-3.963, -3.297, 17.708], [1.576, -3.298, 17.701], [-2.736, -8.62, 17.685], [-0.581, -5.957, 17.702], [-1.815, -0.629, 17.688], [-4.194, -5.309, 17.708], [1.342, -5.307, 17.688], [-7.582, -2.639, 17.688], [-0.814, -7.966, 17.682], [-2.046, -2.636, 17.706], [0.273, -6.606, 19.446], [-1.885, -9.273, 19.434], [-3.099, -3.949, 19.44], [-0.958, -1.281, 19.432], [-5.252, -6.61, 19.442], [0.028, -8.609, 19.428], [-6.728, -3.288, 19.434], [-3.331, -5.956, 19.451], [-1.182, -3.286, 19.452], [2.193, -5.948, 19.427], [-4.805, -2.631, 19.442], [0.737, -2.631, 19.448], [-3.577, -7.956, 19.431], [-1.411, -5.292, 19.45], [1.951, -7.954, 19.424], [-0.328, -3.936, 21.184], [-2.481, -6.594, 21.201], [0.896, -9.281, 21.131], [3.054, -6.597, 21.155], [-5.864, -3.956, 21.147], [-0.562, -5.937, 21.212], [-2.721, -8.591, 21.174], [-3.943, -3.303, 21.191], [-1.811, -0.608, 21.168], [1.597, -3.298, 21.191], [-0.802, -7.944, 21.152], [-7.578, -2.612, 21.139], [-4.176, -5.301, 21.195], [-2.032, -2.613, 21.168], [1.358, -5.292, 21.171]]}}, {"contact_face": "(101)", "contact_strains_percent": [3.4, -6.9], "area_angstrom2": 73.7, "formula": "C81H68Hf32Si81", "electron_barrier_eV": 1.35, "hole_barrier_eV": 1.79, "interface_energy_J_per_m2": 2.12, "rough_electron_barrier_at_the_opposite_face_eV": 0.81, "k_mesh": [4, 4, 1], "largest_force_eV_per_angstrom": 0.094, "relaxation_settled": true, "thickest_mixed_layer_angstrom": 0.0, "contact_atoms": 100, "contact_atoms_over_3.6_angstrom_from_the_semiconductors": 63, "structure_from_the_learned_potential": {"lattice_angstrom": [[-7.689, -2.664, 0.0], [4.614, -7.991, 0.0], [-2.291, -0.185, 34.633]], "species": ["H", "H", "H", "H", "H", "H", "H", "H", "Hf", "Hf", "Hf", "Hf", "Hf", "Hf", "Hf", "Hf", "H", "H", "H", "H", "H", "H", "H", "H", "H", "H", "H", "H", "H", "H", "H", "H", "Si", "Si", "Si", "Si", "Si", "Si", "Si", "Si", "Si", "C", "C", "C", "C", "C", "C", "C", "C", "C", "Si", "Si", "Si", "Si", "Si", "Si", "Si", "Si", "Si", "C", "C", "C", "C", "C", "C", "C", "C", "C", "Si", "Si", "Si", "Si", "Si", "Si", "Si", "Si", "Si", "C", "C", "C", "C", "C", "C", "C", "C", "C", "Si", "Si", "Si", "Si", "Si", "Si", "Si", "Si", "Si", "C", "C", "C", "C", "C", "C", "C", "C", "C", "Si", "Si", "Si", "Si", "Si", "Si", "Si", "Si", "Si", "C", "C", "C", "C", "C", "C", "C", "C", "C", "Si", "Si", "Si", "Si", "Si", "Si", "Si", "Si", "Si", "C", "C", "C", "C", "C", "C", "C", "C", "C", "Si", "Si", "Si", "Si", "Si", "Si", "Si", "Si", "Si", "C", "C", "C", "C", "C", "C", "C", "C", "C", "Si", "Si", "Si", "Si", "Si", "Si", "Si", "Si", "Si", "C", "C", "C", "C", "C", "C", "C", "C", "C", "Si", "Si", "Si", "Si", "Si", "Si", "Si", "Si", "Si", "C", "C", "C", "C", "C", "C", "C", "C", "C", "H", "H", "H", "Hf", "Hf", "H", "Hf", "Hf", "Hf", "Hf", "Hf", "Hf", "H", "H", "H", "H", "H", "H", "H", "H", "H", "H", "H", "H", "H", "H", "H", "H", "Hf", "Hf", "Hf", "Hf", "Hf", "Hf", "Hf", "Hf", "H", "H", "H", "H", "H", "H", "H", "H", "H", "H", "H", "H", "H", "H", "H", "H", "Hf", "Hf", "Hf", "Hf", "Hf", "Hf", "Hf", "Hf", "H", "H", "H", "H", "H", "H", "H", "H"], "cartesian_positions_angstrom": [[-1.657, -6.737, -14.609], [-4.784, -5.478, -14.643], [0.616, -4.743, -14.621], [-3.907, -8.802, -14.598], [-5.521, -2.156, -14.574], [-2.527, -3.406, -14.591], [-0.139, -1.431, -14.604], [1.411, -8.124, -14.491], [-2.918, -5.292, -13.931], [2.544, -4.684, -13.938], [-2.026, -8.584, -13.881], [-0.644, -3.255, -13.9], [0.199, -6.547, -13.847], [3.327, -7.952, -13.805], [-5.962, -4.035, -13.809], [-3.74, -2.0, -13.695], [1.252, -3.268, -13.294], [-2.464, -10.418, -13.254], [-1.098, -5.08, -13.238], [-3.293, -7.125, -13.233], [2.085, -6.446, -13.178], [-1.826, -1.759, -13.171], [-4.098, -3.892, -13.142], [-0.22, -8.403, -13.106], [1.649, -8.032, -11.878], [-1.731, -8.011, -11.861], [0.141, -5.495, -11.844], [-4.712, -7.797, -11.835], [-2.981, -5.365, -11.844], [-1.168, -2.927, -11.795], [-0.394, -0.127, -11.791], [-6.195, -4.926, -11.8], [-4.582, -2.635, -10.622], [1.559, -8.013, -10.347], [-1.578, -8.018, -10.342], [0.024, -5.367, -10.329], [-4.639, -7.939, -10.323], [-3.061, -5.322, -10.322], [4.547, -7.992, -10.308], [-1.473, -2.712, -10.311], [-6.139, -5.236, -10.312], [-1.544, -9.8, -9.846], [-3.038, -1.806, -9.826], [-0.007, -7.149, -9.796], [-4.577, -4.389, -9.806], [1.517, -4.386, -9.788], [3.045, -7.054, -9.755], [-3.085, -7.094, -9.765], [-1.51, -4.48, -9.757], [-0.003, -1.759, -9.712], [-1.531, -9.781, -7.902], [-3.07, -1.789, -7.894], [-4.599, -4.415, -7.886], [-0.0, -7.12, -7.866], [1.529, -4.417, -7.857], [3.064, -7.088, -7.849], [-3.077, -7.102, -7.851], [-1.527, -4.452, -7.842], [-0.004, -1.766, -7.825], [0.004, -8.895, -7.281], [-3.068, -8.883, -7.269], [1.525, -6.201, -7.262], [-4.614, -6.2, -7.267], [-3.063, -3.552, -7.26], [-1.55, -0.879, -7.256], [-6.143, -3.548, -7.259], [-1.533, -6.228, -7.253], [-0.004, -3.546, -7.239], [-3.072, -8.881, -5.353], [-6.146, -3.546, -5.349], [0.001, -8.884, -5.359], [1.534, -6.21, -5.348], [-4.614, -6.208, -5.352], [-3.073, -3.55, -5.349], [-1.544, -0.884, -5.347], [-1.536, -6.219, -5.345], [-0.001, -3.549, -5.337], [-1.536, -9.764, -4.729], [-4.612, -4.437, -4.728], [-3.077, -1.777, -4.728], [3.075, -7.099, -4.732], [-3.078, -7.104, -4.732], [-1.538, -4.442, -4.726], [0.001, -1.77, -4.73], [0.001, -7.108, -4.731], [1.54, -4.436, -4.727], [-1.538, -9.767, -2.832], [-4.614, -4.44, -2.832], [-3.076, -1.776, -2.832], [3.076, -7.103, -2.832], [-3.076, -7.103, -2.832], [-1.538, -4.44, -2.832], [0.0, -1.776, -2.832], [0.0, -7.103, -2.832], [1.538, -4.44, -2.832], [-4.614, -2.664, -2.209], [-3.076, -5.327, -2.209], [-1.538, -2.664, -2.209], [0.0, 0.0, -2.209], [-1.538, -7.991, -2.209], [0.0, -5.327, -2.209], [1.538, -2.664, -2.209], [1.538, -7.991, -2.209], [3.076, -5.327, -2.209], [-4.614, -2.664, -0.315], [-3.076, -5.327, -0.315], [-1.538, -2.664, -0.315], [0.0, 0.0, -0.315], [-1.538, -7.991, -0.315], [0.0, -5.327, -0.315], [1.538, -2.664, -0.315], [1.538, -7.991, -0.315], [3.076, -5.327, -0.315], [-1.538, -9.767, 0.315], [-4.614, -4.44, 0.315], [-3.076, -1.776, 0.315], [3.076, -7.103, 0.315], [-3.076, -7.103, 0.315], [-1.538, -4.44, 0.315], [0.0, -1.776, 0.315], [0.0, -7.103, 0.315], [1.538, -4.44, 0.315], [-1.538, -9.767, 2.203], [-4.614, -4.44, 2.203], [-3.076, -1.776, 2.203], [3.076, -7.103, 2.203], [-3.076, -7.103, 2.203], [-1.538, -4.44, 2.203], [0.0, -1.776, 2.203], [0.0, -7.103, 2.203], [1.538, -4.44, 2.203], [-3.076, -8.879, 2.826], [-6.152, -3.552, 2.826], [0.0, -8.879, 2.826], [1.538, -6.215, 2.826], [-4.614, -6.215, 2.826], [-3.076, -3.552, 2.826], [-1.538, -0.888, 2.826], [-1.538, -6.215, 2.826], [0.0, -3.552, 2.826], [-3.073, -8.88, 4.718], [-6.152, -3.551, 4.723], [0.001, -8.878, 4.724], [1.537, -6.217, 4.719], [-4.615, -6.214, 4.719], [-3.074, -3.553, 4.72], [-1.537, -0.89, 4.719], [-1.538, -6.216, 4.722], [-0.003, -3.552, 4.72], [-1.537, -9.769, 5.355], [-4.613, -4.439, 5.356], [-3.071, -1.78, 5.354], [3.078, -7.105, 5.348], [-3.08, -7.102, 5.348], [-1.538, -4.44, 5.361], [-0.002, -1.779, 5.36], [0.001, -7.1, 5.358], [1.534, -4.44, 5.352], [3.076, -7.116, 7.227], [1.526, -4.439, 7.231], [-3.074, -7.104, 7.23], [-3.068, -1.782, 7.238], [-0.004, -1.777, 7.245], [-4.603, -4.432, 7.24], [-1.54, -4.444, 7.248], [-1.539, -9.763, 7.244], [-0.004, -7.107, 7.249], [-1.549, -7.987, 7.844], [3.061, -5.333, 7.844], [1.549, -8.004, 7.848], [-6.145, -5.325, 7.857], [-0.006, -0.011, 7.866], [-4.6, -2.656, 7.865], [-3.074, -5.331, 7.874], [-0.006, -5.317, 7.882], [-1.535, -2.674, 7.902], [-4.618, -7.993, 9.709], [-6.141, -5.32, 9.726], [1.553, -7.985, 9.735], [-1.545, -7.994, 9.748], [-3.117, -5.35, 9.77], [-4.644, -2.618, 9.761], [-3.04, -10.628, 9.773], [-0.004, -5.374, 9.785], [-1.516, -2.694, 9.81], [0.013, -7.142, 10.307], [-1.539, -9.738, 10.338], [-3.104, -7.136, 10.393], [-4.606, -4.401, 10.395], [3.08, -7.111, 10.424], [0.04, -1.8, 10.465], [1.524, -4.414, 10.479], [-3.045, -1.74, 10.482], [-1.593, -4.485, 10.525], [-1.405, -7.875, 12.113], [-4.432, -6.419, 12.242], [0.969, -5.911, 12.261], [-3.272, -3.244, 12.221], [-1.183, -0.932, 12.233], [-5.218, -3.148, 12.344], [2.867, -5.642, 12.353], [-5.75, -4.99, 12.407], [0.458, -7.734, 12.462], [-0.228, -4.323, 12.446], [-2.521, -6.326, 12.494], [-1.864, -9.684, 12.567], [-1.477, -2.799, 13.029], [2.334, -7.467, 13.14], [-7.055, -3.547, 13.15], [-4.567, -1.574, 13.19], [-3.051, -8.137, 13.241], [-0.677, -6.174, 13.237], [-3.853, -4.877, 13.208], [1.587, -4.156, 13.242], [-3.348, -3.068, 14.374], [-1.042, -1.067, 14.376], [2.842, -5.704, 14.465], [-5.64, -5.05, 14.483], [-0.233, -4.436, 14.488], [-2.548, -6.395, 14.546], [0.526, -7.721, 14.543], [-1.78, -9.731, 14.624], [-0.678, -6.254, 15.268], [1.622, -4.24, 15.226], [-3.776, -4.876, 15.21], [0.102, -9.57, 15.23], [2.416, -7.566, 15.177], [-3.0, -8.221, 15.277], [-1.473, -2.914, 15.118], [-6.879, -3.591, 15.209], [-1.89, -4.74, 15.912], [0.383, -2.768, 15.902], [-4.989, -3.413, 15.93], [-1.109, -8.095, 15.996], [1.213, -6.093, 15.938], [-4.199, -6.72, 15.943], [-2.629, -1.422, 15.899], [-3.426, -10.083, 15.95], [-0.569, -6.354, 17.291], [1.731, -4.347, 17.259], [-3.67, -4.985, 17.253], [0.19, -9.657, 17.284], [2.521, -7.676, 17.243], [-2.863, -8.339, 17.303], [-1.364, -3.007, 17.195], [-6.739, -3.674, 17.252], [-1.789, -4.842, 17.95], [0.503, -2.855, 17.936], [-4.88, -3.5, 17.977], [-1.003, -8.189, 18.05], [1.317, -6.205, 17.973], [-4.084, -6.838, 17.97], [-2.541, -1.52, 17.96], [-3.304, -10.188, 18.0], [-2.996, -3.357, 18.68], [-0.675, -1.38, 18.717], [-1.447, -10.031, 18.777], [-2.206, -6.68, 18.736], [0.094, -4.705, 18.66], [-5.309, -5.355, 18.656], [0.888, -8.041, 18.744], [-4.496, -8.693, 18.698]]}, "structure_relaxed_in_r2scan": {"lattice_angstrom": [[-7.689, -2.664, 0.0], [4.614, -7.991, 0.0], [-2.048, -0.1, 35.027]], "species": ["H", "H", "H", "H", "H", "H", "H", "H", "Hf", "Hf", "Hf", "Hf", "Hf", "Hf", "Hf", "Hf", "H", "H", "H", "H", "H", "H", "H", "H", "H", "H", "H", "H", "H", "H", "H", "H", "Si", "Si", "Si", "Si", "Si", "Si", "Si", "Si", "Si", "C", "C", "C", "C", "C", "C", "C", "C", "C", "Si", "Si", "Si", "Si", "Si", "Si", "Si", "Si", "Si", "C", "C", "C", "C", "C", "C", "C", "C", "C", "Si", "Si", "Si", "Si", "Si", "Si", "Si", "Si", "Si", "C", "C", "C", "C", "C", "C", "C", "C", "C", "Si", "Si", "Si", "Si", "Si", "Si", "Si", "Si", "Si", "C", "C", "C", "C", "C", "C", "C", "C", "C", "Si", "Si", "Si", "Si", "Si", "Si", "Si", "Si", "Si", "C", "C", "C", "C", "C", "C", "C", "C", "C", "Si", "Si", "Si", "Si", "Si", "Si", "Si", "Si", "Si", "C", "C", "C", "C", "C", "C", "C", "C", "C", "Si", "Si", "Si", "Si", "Si", "Si", "Si", "Si", "Si", "C", "C", "C", "C", "C", "C", "C", "C", "C", "Si", "Si", "Si", "Si", "Si", "Si", "Si", "Si", "Si", "C", "C", "C", "C", "C", "C", "C", "C", "C", "Si", "Si", "Si", "Si", "Si", "Si", "Si", "Si", "Si", "C", "C", "C", "C", "C", "C", "C", "C", "C", "H", "H", "H", "Hf", "Hf", "H", "Hf", "Hf", "Hf", "Hf", "Hf", "Hf", "H", "H", "H", "H", "H", "H", "H", "H", "H", "H", "H", "H", "H", "H", "H", "H", "Hf", "Hf", "Hf", "Hf", "Hf", "Hf", "Hf", "Hf", "H", "H", "H", "H", "H", "H", "H", "H", "H", "H", "H", "H", "H", "H", "H", "H", "Hf", "Hf", "Hf", "Hf", "Hf", "Hf", "Hf", "Hf", "H", "H", "H", "H", "H", "H", "H", "H"], "cartesian_positions_angstrom": [[-1.809, -6.767, -14.951], [-4.88, -5.499, -14.977], [0.506, -4.78, -14.98], [-4.063, -8.831, -14.984], [-5.659, -2.17, -14.909], [-2.641, -3.456, -14.914], [-0.278, -1.502, -15.022], [1.256, -8.196, -14.908], [-3.011, -5.3, -14.192], [2.438, -4.691, -14.314], [-2.181, -8.609, -14.272], [-0.751, -3.3, -14.249], [0.091, -6.614, -14.316], [3.184, -8.012, -14.327], [-6.105, -4.043, -14.259], [-3.852, -2.034, -14.074], [1.151, -3.244, -13.584], [-2.67, -10.476, -13.618], [-1.131, -5.149, -13.512], [-3.421, -7.168, -13.485], [1.959, -6.517, -13.542], [-1.933, -1.792, -13.509], [-4.272, -3.917, -13.453], [-0.349, -8.415, -13.473], [1.622, -7.986, -11.844], [-1.651, -8.013, -11.867], [0.081, -5.376, -11.844], [-4.682, -7.954, -11.848], [-3.038, -5.349, -11.896], [-1.327, -2.754, -11.842], [-0.11, -0.054, -11.805], [-6.194, -5.204, -11.826], [-4.574, -2.63, -10.608], [1.571, -7.999, -10.345], [-1.554, -8.013, -10.357], [0.018, -5.345, -10.344], [-4.626, -7.972, -10.34], [-3.068, -5.32, -10.368], [4.612, -7.986, -10.32], [-1.487, -2.671, -10.341], [-6.136, -5.288, -10.333], [-1.517, -9.776, -9.782], [-3.037, -1.783, -9.785], [0.004, -7.125, -9.769], [-4.586, -4.41, -9.799], [1.534, -4.419, -9.746], [3.081, -7.079, -9.729], [-3.075, -7.092, -9.764], [-1.523, -4.452, -9.762], [0.017, -1.766, -9.707], [-1.517, -9.773, -7.89], [-3.061, -1.781, -7.891], [-4.598, -4.419, -7.897], [0.007, -7.112, -7.868], [1.541, -4.428, -7.854], [3.084, -7.094, -7.847], [-3.072, -7.099, -7.863], [-1.529, -4.444, -7.861], [0.009, -1.768, -7.837], [0.015, -8.885, -7.257], [-3.06, -8.876, -7.247], [1.539, -6.209, -7.243], [-4.607, -6.202, -7.251], [-3.063, -3.55, -7.252], [-1.533, -0.882, -7.236], [-6.135, -3.548, -7.246], [-1.53, -6.219, -7.247], [0.002, -3.55, -7.236], [-3.067, -8.877, -5.352], [-6.142, -3.549, -5.352], [0.007, -8.882, -5.356], [1.54, -6.213, -5.348], [-4.608, -6.209, -5.353], [-3.071, -3.55, -5.354], [-1.536, -0.885, -5.347], [-1.533, -6.216, -5.349], [0.002, -3.551, -5.344], [-1.532, -9.765, -4.722], [-4.608, -4.437, -4.721], [-3.072, -1.777, -4.721], [3.08, -7.1, -4.722], [-3.072, -7.101, -4.723], [-1.535, -4.44, -4.722], [0.005, -1.773, -4.722], [0.004, -7.105, -4.723], [1.543, -4.437, -4.722], [-1.538, -9.767, -2.832], [-4.614, -4.44, -2.832], [-3.076, -1.776, -2.832], [3.076, -7.103, -2.832], [-3.076, -7.103, -2.832], [-1.538, -4.44, -2.832], [0.0, -1.776, -2.832], [0.0, -7.103, -2.832], [1.538, -4.44, -2.832], [-4.614, -2.664, -2.209], [-3.076, -5.327, -2.209], [-1.538, -2.664, -2.209], [0.0, 0.0, -2.209], [-1.538, -7.991, -2.209], [0.0, -5.327, -2.209], [1.538, -2.664, -2.209], [1.538, -7.991, -2.209], [3.076, -5.327, -2.209], [-4.614, -2.664, -0.315], [-3.076, -5.327, -0.315], [-1.538, -2.664, -0.315], [0.0, 0.0, -0.315], [-1.538, -7.991, -0.315], [0.0, -5.327, -0.315], [1.538, -2.664, -0.315], [1.538, -7.991, -0.315], [3.076, -5.327, -0.315], [-1.538, -9.767, 0.315], [-4.614, -4.44, 0.315], [-3.076, -1.776, 0.315], [3.076, -7.103, 0.315], [-3.076, -7.103, 0.315], [-1.538, -4.44, 0.315], [0.0, -1.776, 0.315], [0.0, -7.103, 0.315], [1.538, -4.44, 0.315], [-1.538, -9.767, 2.203], [-4.614, -4.44, 2.203], [-3.076, -1.776, 2.203], [3.076, -7.103, 2.203], [-3.076, -7.103, 2.203], [-1.538, -4.44, 2.203], [0.0, -1.776, 2.203], [0.0, -7.103, 2.203], [1.538, -4.44, 2.203], [-3.076, -8.879, 2.826], [-6.152, -3.552, 2.826], [0.0, -8.879, 2.826], [1.538, -6.215, 2.826], [-4.614, -6.215, 2.826], [-3.076, -3.552, 2.826], [-1.538, -0.888, 2.826], [-1.538, -6.215, 2.826], [0.0, -3.552, 2.826], [-3.076, -8.878, 4.722], [-6.154, -3.551, 4.725], [-0.0, -8.88, 4.727], [1.537, -6.216, 4.722], [-4.616, -6.213, 4.721], [-3.077, -3.552, 4.723], [-1.538, -0.888, 4.722], [-1.539, -6.215, 4.724], [-0.003, -3.551, 4.723], [-1.54, -9.769, 5.353], [-4.615, -4.438, 5.353], [-3.073, -1.779, 5.352], [3.077, -7.103, 5.347], [-3.082, -7.1, 5.345], [-1.54, -4.438, 5.355], [-0.003, -1.777, 5.357], [0.001, -7.101, 5.351], [1.535, -4.437, 5.349], [3.072, -7.115, 7.237], [1.528, -4.437, 7.237], [-3.075, -7.1, 7.234], [-3.071, -1.778, 7.246], [-0.007, -1.773, 7.252], [-4.608, -4.428, 7.246], [-1.541, -4.438, 7.249], [-1.543, -9.76, 7.249], [-0.006, -7.108, 7.246], [-1.55, -7.983, 7.839], [3.063, -5.332, 7.845], [1.543, -8.0, 7.851], [-6.15, -5.321, 7.859], [-0.009, -0.006, 7.872], [-4.607, -2.653, 7.864], [-3.077, -5.324, 7.863], [-0.005, -5.319, 7.864], [-1.537, -2.669, 7.893], [-4.611, -7.99, 9.721], [-6.142, -5.316, 9.741], [1.538, -7.983, 9.754], [-1.552, -7.985, 9.749], [-3.112, -5.334, 9.766], [-4.65, -2.614, 9.766], [-3.048, -10.623, 9.791], [0.002, -5.372, 9.764], [-1.526, -2.693, 9.813], [0.002, -7.132, 10.321], [-1.55, -9.727, 10.351], [-3.103, -7.111, 10.378], [-4.606, -4.401, 10.404], [3.061, -7.106, 10.44], [0.027, -1.795, 10.471], [1.525, -4.423, 10.45], [-3.052, -1.75, 10.462], [-1.577, -4.479, 10.48], [-1.474, -7.857, 12.146], [-4.492, -6.399, 12.201], [0.9, -5.898, 12.21], [-3.448, -3.117, 12.33], [-1.212, -0.918, 12.248], [-5.381, -3.144, 12.199], [2.763, -5.601, 12.378], [-5.806, -4.989, 12.43], [0.359, -7.674, 12.519], [-0.283, -4.349, 12.413], [-2.606, -6.29, 12.513], [-1.924, -9.684, 12.61], [-1.538, -2.814, 13.02], [2.273, -7.466, 13.136], [-7.08, -3.546, 13.183], [-4.573, -1.594, 13.176], [-3.122, -8.116, 13.248], [-0.732, -6.159, 13.27], [-3.887, -4.856, 13.225], [1.544, -4.178, 13.255], [-3.338, -3.073, 14.421], [-1.047, -1.072, 14.369], [2.838, -5.708, 14.499], [-5.657, -5.065, 14.521], [-0.249, -4.427, 14.478], [-2.554, -6.374, 14.573], [0.538, -7.738, 14.598], [-1.807, -9.732, 14.648], [-0.682, -6.254, 15.308], [1.612, -4.253, 15.26], [-3.789, -4.901, 15.266], [0.097, -9.591, 15.26], [2.441, -7.572, 15.183], [-3.005, -8.214, 15.319], [-1.446, -2.929, 15.148], [-6.873, -3.595, 15.264], [-1.879, -4.754, 15.961], [0.412, -2.79, 15.953], [-4.974, -3.433, 15.984], [-1.089, -8.118, 16.024], [1.231, -6.126, 15.964], [-4.198, -6.742, 15.992], [-2.615, -1.444, 15.912], [-3.409, -10.09, 15.993], [-0.512, -6.364, 17.319], [1.788, -4.359, 17.298], [-3.606, -4.986, 17.31], [0.251, -9.676, 17.296], [2.574, -7.685, 17.25], [-2.833, -8.336, 17.332], [-1.276, -3.021, 17.225], [-6.673, -3.673, 17.305], [-1.706, -4.852, 17.996], [0.608, -2.862, 17.994], [-4.804, -3.514, 18.051], [-0.954, -8.219, 18.055], [1.383, -6.219, 17.992], [-4.036, -6.838, 18.032], [-2.452, -1.552, 17.955], [-3.247, -10.195, 18.034], [-2.902, -3.379, 18.754], [-0.582, -1.4, 18.751], [-1.374, -10.05, 18.832], [-2.126, -6.699, 18.745], [0.197, -4.722, 18.731], [-5.211, -5.357, 18.786], [0.961, -8.081, 18.721], [-4.42, -8.703, 18.754]]}}, {"contact_face": "(100)", "contact_strains_percent": [0.5, -4.4], "area_angstrom2": 57.4, "formula": "C64H64Hf32Si63", "electron_barrier_eV": 1.92, "hole_barrier_eV": 1.21, "interface_energy_J_per_m2": 2.12, "rough_electron_barrier_at_the_opposite_face_eV": 1.5, "k_mesh": [6, 4, 1], "largest_force_eV_per_angstrom": 0.07, "relaxation_settled": true, "thickest_mixed_layer_angstrom": 0.7, "contact_atoms": 96, "contact_atoms_over_3.6_angstrom_from_the_semiconductors": 67, "structure_from_the_learned_potential": {"lattice_angstrom": [[4.614, 2.664, 0.0], [-7.689, 7.991, 0.0], [0.618, 0.659, 37.667]], "species": ["H", "H", "H", "Hf", "H", "H", "H", "H", "Hf", "H", "Hf", "Hf", "H", "H", "H", "H", "H", "H", "Hf", "Hf", "H", "Hf", "Hf", "C", "H", "Si", "Si", "Si", "Si", "Si", "Si", "Si", "C", "C", "C", "C", "C", "C", "C", "Si", "Si", "Si", "Si", "Si", "Si", "Si", "C", "C", "C", "C", "C", "C", "C", "Si", "Si", "Si", "Si", "Si", "Si", "Si", "C", "C", "C", "C", "C", "C", "C", "Si", "Si", "Si", "Si", "Si", "Si", "Si", "C", "C", "C", "C", "C", "C", "C", "Si", "Si", "Si", "Si", "Si", "Si", "Si", "C", "C", "C", "C", "C", "C", "C", "Si", "Si", "Si", "Si", "Si", "Si", "Si", "C", "C", "C", "C", "C", "C", "C", "Si", "Si", "Si", "Si", "Si", "Si", "Si", "C", "C", "C", "C", "C", "C", "C", "Si", "Si", "Si", "Si", "Si", "Si", "Si", "C", "C", "C", "C", "C", "C", "C", "Si", "Si", "Si", "Si", "Si", "Si", "Si", "C", "C", "C", "C", "C", "C", "C", "Hf", "Hf", "Hf", "H", "H", "Hf", "H", "H", "H", "H", "H", "H", "H", "H", "Hf", "H", "Hf", "H", "Hf", "Hf", "H", "H", "H", "H", "Hf", "Hf", "Hf", "Hf", "H", "H", "H", "H", "H", "H", "H", "H", "Hf", "Hf", "Hf", "Hf", "H", "H", "H", "H", "H", "H", "H", "H", "Hf", "Hf", "Hf", "Hf", "H", "H", "H", "H", "H", "H", "H", "H", "Hf", "Hf", "Hf", "Hf", "H", "H", "H", "H", "H", "H", "H", "H"], "cartesian_positions_angstrom": [[0.547, 5.503, -14.695], [2.93, 2.158, -14.724], [-2.43, 6.866, -14.68], [0.977, 1.836, -14.737], [-1.635, 8.912, -14.669], [-5.582, 8.183, -14.67], [-1.018, 1.427, -14.627], [-0.165, 3.511, -14.614], [-2.149, 3.11, -14.603], [-3.105, 4.899, -14.521], [-3.628, 8.488, -14.572], [-0.452, 7.23, -14.487], [-4.199, 6.893, -13.39], [1.55, 2.766, -13.176], [-0.509, 5.747, -13.099], [-3.481, 9.708, -12.998], [0.573, 1.079, -12.972], [1.841, 4.816, -12.88], [-6.117, 7.306, -12.902], [-2.408, 5.911, -12.842], [-1.856, 3.994, -12.818], [3.272, 3.466, -12.555], [0.07, 3.843, -12.529], [-1.658, 7.899, -12.425], [-4.672, 8.109, -11.79], [-1.572, 7.965, -10.51], [-1.505, 2.675, -10.417], [1.566, 2.675, -10.386], [-0.028, 5.365, -10.368], [-7.609, 7.954, -10.376], [-3.121, 5.331, -10.36], [-4.636, 7.988, -10.254], [3.126, 3.549, -9.816], [0.02, 3.567, -9.786], [-3.067, 3.544, -9.78], [-1.56, 6.238, -9.761], [-4.675, 6.197, -9.76], [-3.071, 8.847, -9.77], [1.548, 0.917, -9.71], [3.093, 3.556, -7.892], [-1.548, 6.224, -7.875], [-3.071, 3.55, -7.879], [0.005, 3.565, -7.882], [-4.633, 6.205, -7.86], [-3.071, 8.872, -7.861], [1.537, 0.902, -7.828], [1.55, 4.436, -7.272], [-1.534, 4.445, -7.265], [-0.0, 7.097, -7.255], [-0.004, 1.791, -7.254], [-3.089, 7.1, -7.25], [-4.604, 9.777, -7.254], [-6.159, 7.106, -7.241], [-0.003, 1.783, -5.351], [-6.153, 7.103, -5.344], [-4.61, 9.773, -5.35], [0.001, 7.1, -5.354], [-3.079, 7.102, -5.35], [1.542, 4.439, -5.361], [-1.537, 4.442, -5.359], [1.538, 0.892, -4.726], [-4.615, 6.213, -4.723], [-3.077, 8.879, -4.722], [-3.074, 3.55, -4.729], [-1.539, 6.216, -4.726], [3.077, 3.554, -4.724], [0.002, 3.556, -4.727], [1.538, 0.888, -2.832], [-4.614, 6.215, -2.832], [-3.076, 8.879, -2.832], [-3.076, 3.552, -2.832], [-1.538, 6.215, -2.832], [3.076, 3.552, -2.832], [0.0, 3.552, -2.832], [-4.614, 7.991, -2.209], [-3.076, 5.327, -2.209], [-1.538, 7.991, -2.209], [-1.538, 2.664, -2.209], [0.0, 5.327, -2.209], [0.0, 0.0, -2.209], [1.538, 2.664, -2.209], [-4.614, 7.991, -0.315], [-3.076, 5.327, -0.315], [-1.538, 7.991, -0.315], [-1.538, 2.664, -0.315], [0.0, 5.327, -0.315], [0.0, 0.0, -0.315], [1.538, 2.664, -0.315], [1.538, 0.888, 0.315], [-4.614, 6.215, 0.315], [-3.076, 8.879, 0.315], [-3.076, 3.552, 0.315], [-1.538, 6.215, 0.315], [3.076, 3.552, 0.315], [0.0, 3.552, 0.315], [1.538, 0.888, 2.203], [-4.614, 6.215, 2.203], [-3.076, 8.879, 2.203], [-3.076, 3.552, 2.203], [-1.538, 6.215, 2.203], [3.076, 3.552, 2.203], [0.0, 3.552, 2.203], [0.0, 1.776, 2.826], [-6.152, 7.103, 2.826], [-4.614, 9.767, 2.826], [0.0, 7.103, 2.826], [-3.076, 7.103, 2.826], [1.538, 4.44, 2.826], [-1.538, 4.44, 2.826], [0.002, 1.773, 4.719], [-6.155, 7.094, 4.73], [-4.614, 9.762, 4.728], [0.002, 7.108, 4.727], [-3.078, 7.104, 4.734], [1.539, 4.442, 4.722], [-1.54, 4.445, 4.717], [1.536, 0.875, 5.347], [-4.614, 6.214, 5.37], [-3.081, 8.874, 5.373], [-3.073, 3.556, 5.353], [-1.532, 6.217, 5.354], [3.078, 3.553, 5.343], [-0.008, 3.556, 5.336], [-0.016, 3.553, 7.217], [3.08, 3.546, 7.232], [-1.516, 6.22, 7.244], [-3.061, 3.56, 7.244], [-6.164, 8.845, 7.241], [-4.611, 6.227, 7.276], [-3.099, 8.874, 7.285], [1.515, 2.652, 7.759], [-3.048, 5.341, 7.86], [0.029, 5.324, 7.86], [-1.538, 7.982, 7.873], [-1.542, 2.66, 7.865], [4.598, 2.66, 7.886], [-4.634, 7.988, 7.919], [1.486, 2.628, 9.6], [-2.999, 5.399, 9.758], [-1.548, 8.007, 9.771], [0.101, 5.313, 9.765], [-1.569, 2.589, 9.782], [4.552, 2.687, 9.832], [-4.66, 7.996, 9.893], [2.93, 3.492, 10.355], [-4.586, 6.183, 10.39], [-0.002, 3.511, 10.394], [-3.082, 8.879, 10.414], [1.467, 0.947, 10.423], [-1.394, 6.192, 10.44], [-3.021, 3.643, 10.448], [-0.012, 7.327, 12.031], [-1.362, 4.169, 12.135], [1.641, 2.538, 12.213], [-2.8, 5.517, 12.588], [0.618, 4.263, 12.6], [-2.945, 9.141, 12.593], [-4.909, 8.799, 12.624], [-1.932, 7.42, 12.64], [-0.356, 2.319, 12.605], [3.609, 2.812, 12.637], [-5.586, 6.619, 12.726], [-3.168, 3.574, 12.844], [1.333, 1.54, 14.163], [-1.111, 4.766, 14.197], [-0.652, 1.224, 14.213], [-0.268, 6.841, 14.221], [-5.274, 7.794, 14.257], [2.017, 3.483, 14.198], [-2.244, 6.438, 14.28], [0.881, 5.149, 14.275], [-3.321, 8.127, 14.294], [-1.781, 2.865, 14.252], [-4.193, 6.103, 14.294], [-2.612, 10.18, 14.32], [1.651, 2.498, 15.951], [-2.978, 9.139, 16.033], [-1.443, 3.817, 15.989], [-4.526, 5.138, 16.019], [3.612, 2.841, 15.992], [-5.633, 6.815, 16.046], [0.519, 4.161, 16.043], [-2.567, 5.483, 16.066], [-0.307, 2.154, 16.009], [-4.938, 8.805, 16.038], [1.213, 6.139, 16.051], [-1.866, 7.446, 16.055], [-0.673, 1.158, 17.74], [-5.289, 7.809, 17.777], [0.861, 5.152, 17.781], [-2.218, 6.472, 17.806], [1.29, 1.505, 17.723], [-3.328, 8.155, 17.785], [-1.787, 2.841, 17.763], [-0.256, 6.83, 17.807], [1.984, 3.473, 17.736], [-2.633, 10.129, 17.774], [-1.095, 4.797, 17.78], [-4.176, 6.117, 17.802], [1.62, 2.484, 19.472], [-2.986, 9.146, 19.537], [-1.45, 3.817, 19.529], [-4.524, 5.145, 19.574], [3.585, 2.833, 19.49], [-5.635, 6.823, 19.531], [0.509, 4.162, 19.523], [-2.565, 5.496, 19.566], [-0.336, 2.136, 19.499], [-4.94, 8.802, 19.514], [1.206, 6.127, 19.549], [-1.869, 7.464, 19.56], [-0.704, 1.14, 21.26], [-5.3, 7.812, 21.269], [0.836, 5.158, 21.305], [-2.196, 6.494, 21.32], [1.254, 1.485, 21.199], [-3.331, 8.165, 21.297], [-1.812, 2.824, 21.272], [-0.235, 6.874, 21.382], [1.953, 3.48, 21.206], [-2.652, 10.122, 21.302], [-1.115, 4.784, 21.316], [-4.163, 6.138, 21.34]]}, "structure_relaxed_in_r2scan": {"lattice_angstrom": [[4.614, 2.664, 0.0], [-7.689, 7.991, 0.0], [0.797, 0.619, 37.912]], "species": ["H", "H", "H", "Hf", "H", "H", "H", "H", "Hf", "H", "Hf", "Hf", "H", "H", "H", "H", "H", "H", "Hf", "Hf", "H", "Hf", "Hf", "C", "H", "Si", "Si", "Si", "Si", "Si", "Si", "Si", "C", "C", "C", "C", "C", "C", "C", "Si", "Si", "Si", "Si", "Si", "Si", "Si", "C", "C", "C", "C", "C", "C", "C", "Si", "Si", "Si", "Si", "Si", "Si", "Si", "C", "C", "C", "C", "C", "C", "C", "Si", "Si", "Si", "Si", "Si", "Si", "Si", "C", "C", "C", "C", "C", "C", "C", "Si", "Si", "Si", "Si", "Si", "Si", "Si", "C", "C", "C", "C", "C", "C", "C", "Si", "Si", "Si", "Si", "Si", "Si", "Si", "C", "C", "C", "C", "C", "C", "C", "Si", "Si", "Si", "Si", "Si", "Si", "Si", "C", "C", "C", "C", "C", "C", "C", "Si", "Si", "Si", "Si", "Si", "Si", "Si", "C", "C", "C", "C", "C", "C", "C", "Si", "Si", "Si", "Si", "Si", "Si", "Si", "C", "C", "C", "C", "C", "C", "C", "Hf", "Hf", "Hf", "H", "H", "Hf", "H", "H", "H", "H", "H", "H", "H", "H", "Hf", "H", "Hf", "H", "Hf", "Hf", "H", "H", "H", "H", "Hf", "Hf", "Hf", "Hf", "H", "H", "H", "H", "H", "H", "H", "H", "Hf", "Hf", "Hf", "Hf", "H", "H", "H", "H", "H", "H", "H", "H", "Hf", "Hf", "Hf", "Hf", "H", "H", "H", "H", "H", "H", "H", "H", "Hf", "Hf", "Hf", "Hf", "H", "H", "H", "H", "H", "H", "H", "H"], "cartesian_positions_angstrom": [[0.424, 5.564, -14.924], [2.778, 2.22, -14.886], [-2.606, 6.901, -14.825], [0.831, 1.886, -14.893], [-1.831, 8.932, -14.807], [-5.756, 8.209, -14.798], [-1.16, 1.464, -14.81], [-0.289, 3.575, -14.769], [-2.292, 3.132, -14.752], [-3.29, 4.898, -14.574], [-3.82, 8.549, -14.83], [-0.625, 7.206, -14.611], [-4.157, 7.302, -13.352], [1.416, 2.734, -13.281], [-0.658, 5.677, -13.274], [-3.564, 9.646, -13.2], [0.444, 1.014, -13.191], [1.725, 4.827, -13.058], [-6.181, 7.285, -13.021], [-2.543, 5.995, -12.89], [-1.966, 4.07, -12.988], [3.16, 3.453, -12.731], [-0.034, 3.852, -12.598], [-1.448, 7.896, -12.447], [-4.793, 8.09, -11.779], [-1.529, 7.954, -10.507], [-1.528, 2.649, -10.451], [1.542, 2.693, -10.425], [-0.038, 5.354, -10.39], [-7.646, 7.969, -10.442], [-3.072, 5.322, -10.4], [-4.648, 7.992, -10.261], [3.104, 3.54, -9.784], [-0.004, 3.556, -9.763], [-3.074, 3.539, -9.788], [-1.545, 6.241, -9.726], [-4.645, 6.203, -9.767], [-3.065, 8.85, -9.809], [1.525, 0.916, -9.734], [3.086, 3.549, -7.882], [-1.541, 6.228, -7.863], [-3.073, 3.546, -7.894], [-0.005, 3.557, -7.878], [-4.623, 6.204, -7.872], [-3.07, 8.87, -7.887], [1.526, 0.903, -7.855], [1.542, 4.434, -7.263], [-1.541, 4.443, -7.256], [0.005, 7.1, -7.244], [-0.007, 1.785, -7.244], [-3.087, 7.104, -7.246], [-4.608, 9.766, -7.258], [-6.16, 7.104, -7.254], [-0.002, 1.778, -5.35], [-6.154, 7.101, -5.355], [-4.61, 9.767, -5.356], [0.004, 7.102, -5.352], [-3.079, 7.103, -5.353], [1.54, 4.436, -5.359], [-1.539, 4.439, -5.358], [1.538, 0.888, -4.726], [-4.615, 6.215, -4.722], [-3.077, 8.879, -4.722], [-3.074, 3.548, -4.724], [-1.539, 6.215, -4.724], [3.076, 3.551, -4.723], [-0.001, 3.553, -4.724], [1.538, 0.888, -2.832], [-4.614, 6.215, -2.832], [-3.076, 8.879, -2.832], [-3.076, 3.552, -2.832], [-1.538, 6.215, -2.832], [3.076, 3.552, -2.832], [0.0, 3.552, -2.832], [-4.614, 7.991, -2.209], [-3.076, 5.327, -2.209], [-1.538, 7.991, -2.209], [-1.538, 2.664, -2.209], [0.0, 5.327, -2.209], [0.0, 0.0, -2.209], [1.538, 2.664, -2.209], [-4.614, 7.991, -0.315], [-3.076, 5.327, -0.315], [-1.538, 7.991, -0.315], [-1.538, 2.664, -0.315], [0.0, 5.327, -0.315], [0.0, 0.0, -0.315], [1.538, 2.664, -0.315], [1.538, 0.888, 0.315], [-4.614, 6.215, 0.315], [-3.076, 8.879, 0.315], [-3.076, 3.552, 0.315], [-1.538, 6.215, 0.315], [3.076, 3.552, 0.315], [0.0, 3.552, 0.315], [1.538, 0.888, 2.203], [-4.614, 6.215, 2.203], [-3.076, 8.879, 2.203], [-3.076, 3.552, 2.203], [-1.538, 6.215, 2.203], [3.076, 3.552, 2.203], [0.0, 3.552, 2.203], [0.0, 1.776, 2.826], [-6.152, 7.103, 2.826], [-4.614, 9.767, 2.826], [0.0, 7.103, 2.826], [-3.076, 7.103, 2.826], [1.538, 4.44, 2.826], [-1.538, 4.44, 2.826], [-0.0, 1.771, 4.718], [-6.157, 7.098, 4.728], [-4.615, 9.762, 4.727], [0.0, 7.108, 4.725], [-3.08, 7.104, 4.73], [1.536, 4.441, 4.72], [-1.542, 4.443, 4.714], [1.535, 0.878, 5.353], [-4.617, 6.216, 5.368], [-3.082, 8.875, 5.372], [-3.075, 3.555, 5.352], [-1.534, 6.216, 5.354], [3.075, 3.553, 5.347], [-0.011, 3.554, 5.337], [-0.018, 3.552, 7.215], [3.076, 3.547, 7.235], [-1.523, 6.22, 7.243], [-3.063, 3.558, 7.241], [-6.166, 8.851, 7.248], [-4.615, 6.229, 7.272], [-3.102, 8.878, 7.279], [1.51, 2.658, 7.773], [-3.056, 5.34, 7.864], [0.027, 5.323, 7.86], [-1.544, 7.983, 7.873], [-1.546, 2.661, 7.874], [4.595, 2.663, 7.894], [-4.632, 7.989, 7.925], [1.487, 2.64, 9.61], [-3.004, 5.392, 9.752], [-1.555, 8.017, 9.767], [0.067, 5.299, 9.755], [-1.573, 2.587, 9.786], [4.558, 2.692, 9.839], [-4.654, 8.007, 9.889], [2.931, 3.494, 10.376], [-4.597, 6.187, 10.405], [-0.013, 3.508, 10.417], [-3.075, 8.887, 10.443], [1.476, 0.96, 10.422], [-1.416, 6.192, 10.427], [-3.043, 3.633, 10.447], [0.003, 7.245, 11.949], [-1.366, 4.049, 12.214], [1.645, 2.477, 12.22], [-2.766, 5.446, 12.651], [0.621, 4.207, 12.67], [-2.902, 9.174, 12.629], [-4.877, 8.803, 12.7], [-1.918, 7.444, 12.672], [-0.353, 2.239, 12.632], [3.603, 2.807, 12.722], [-5.579, 6.721, 12.777], [-3.202, 3.466, 12.822], [1.338, 1.552, 14.287], [-1.092, 4.764, 14.288], [-0.629, 1.233, 14.29], [-0.237, 6.842, 14.281], [-5.255, 7.816, 14.325], [2.036, 3.485, 14.271], [-2.225, 6.434, 14.295], [0.894, 5.133, 14.326], [-3.296, 8.15, 14.34], [-1.772, 2.871, 14.308], [-4.166, 6.14, 14.396], [-2.605, 10.183, 14.412], [1.67, 2.515, 16.056], [-2.96, 9.142, 16.091], [-1.428, 3.833, 16.061], [-4.514, 5.127, 16.069], [3.636, 2.847, 16.083], [-5.622, 6.816, 16.119], [0.529, 4.164, 16.117], [-2.558, 5.482, 16.104], [-0.288, 2.173, 16.088], [-4.923, 8.82, 16.123], [1.229, 6.144, 16.11], [-1.863, 7.449, 16.097], [-0.644, 1.177, 17.825], [-5.28, 7.8, 17.851], [0.882, 5.161, 17.844], [-2.214, 6.459, 17.859], [1.315, 1.5, 17.815], [-3.321, 8.141, 17.845], [-1.767, 2.848, 17.846], [-0.254, 6.822, 17.86], [2.007, 3.492, 17.823], [-2.628, 10.139, 17.843], [-1.08, 4.808, 17.849], [-4.177, 6.119, 17.859], [1.645, 2.494, 19.563], [-2.974, 9.13, 19.601], [-1.436, 3.834, 19.604], [-4.524, 5.132, 19.634], [3.609, 2.832, 19.564], [-5.627, 6.817, 19.611], [0.525, 4.163, 19.583], [-2.563, 5.494, 19.649], [-0.317, 2.158, 19.572], [-4.937, 8.799, 19.603], [1.217, 6.134, 19.605], [-1.873, 7.444, 19.636], [-0.675, 1.165, 21.337], [-5.275, 7.808, 21.379], [0.86, 5.156, 21.368], [-2.193, 6.461, 21.442], [1.281, 1.486, 21.276], [-3.311, 8.138, 21.334], [-1.792, 2.832, 21.343], [-0.241, 6.854, 21.408], [1.978, 3.496, 21.276], [-2.626, 10.149, 21.317], [-1.092, 4.791, 21.414], [-4.168, 6.124, 21.41]]}}, {"contact_face": "(100)", "contact_strains_percent": [1.7, -5.5], "area_angstrom2": 57.4, "formula": "C63H64Hf32Si63", "electron_barrier_eV": 1.6, "hole_barrier_eV": 1.54, "interface_energy_J_per_m2": 1.95, "rough_electron_barrier_at_the_opposite_face_eV": 1.68, "k_mesh": [4, 4, 1], "largest_force_eV_per_angstrom": 0.075, "relaxation_settled": true, "thickest_mixed_layer_angstrom": 0.0, "contact_atoms": 96, "contact_atoms_over_3.6_angstrom_from_the_semiconductors": 72, "structure_from_the_learned_potential": {"lattice_angstrom": [[6.152, 5.327, 0.0], [-7.689, 2.664, 0.0], [-0.197, -1.79, 37.537]], "species": ["H", "H", "Hf", "Hf", "H", "Hf", "H", "H", "H", "Hf", "H", "H", "H", "H", "H", "H", "H", "H", "H", "Hf", "H", "Hf", "Hf", "Hf", "H", "Si", "Si", "Si", "Si", "Si", "Si", "Si", "C", "C", "C", "C", "C", "C", "C", "Si", "Si", "Si", "Si", "Si", "Si", "Si", "C", "C", "C", "C", "C", "C", "C", "Si", "Si", "Si", "Si", "Si", "Si", "Si", "C", "C", "C", "C", "C", "C", "C", "Si", "Si", "Si", "Si", "Si", "Si", "Si", "C", "C", "C", "C", "C", "C", "C", "Si", "Si", "Si", "Si", "Si", "Si", "Si", "C", "C", "C", "C", "C", "C", "C", "Si", "Si", "Si", "Si", "Si", "Si", "Si", "C", "C", "C", "C", "C", "C", "C", "Si", "Si", "Si", "Si", "Si", "Si", "Si", "C", "C", "C", "C", "C", "C", "C", "Si", "Si", "Si", "Si", "Si", "Si", "Si", "C", "C", "C", "C", "C", "C", "C", "Si", "Si", "Si", "Si", "Si", "Si", "Si", "C", "C", "C", "C", "C", "C", "C", "Hf", "Hf", "Hf", "Hf", "H", "H", "H", "H", "H", "H", "H", "H", "H", "H", "Hf", "H", "H", "H", "H", "H", "Hf", "Hf", "Hf", "H", "H", "H", "H", "Hf", "Hf", "Hf", "Hf", "H", "H", "H", "H", "H", "H", "H", "H", "Hf", "Hf", "Hf", "Hf", "H", "H", "H", "H", "H", "H", "H", "H", "Hf", "Hf", "Hf", "Hf", "H", "H", "H", "H", "H", "H", "H", "H", "Hf", "Hf", "Hf", "Hf", "H", "H", "H", "H"], "cartesian_positions_angstrom": [[0.857, 1.83, -14.646], [-4.531, 1.817, -14.616], [-2.595, 1.121, -14.62], [-4.938, 3.815, -14.602], [-3.003, 3.128, -14.601], [0.432, 3.833, -14.572], [-0.674, 0.472, -14.603], [3.91, 4.442, -14.554], [2.376, 3.179, -14.554], [-1.859, 6.45, -14.552], [0.089, 5.836, -14.538], [-1.51, 4.444, -14.499], [2.794, 5.675, -13.062], [-5.743, 3.125, -12.973], [-0.99, 7.147, -12.941], [-2.674, 5.72, -12.949], [-0.456, 3.203, -12.92], [-1.907, 1.717, -12.896], [1.227, 4.478, -12.858], [0.066, 1.238, -12.861], [-4.318, 4.401, -12.831], [1.036, 6.514, -12.765], [-2.491, 3.671, -12.664], [3.099, 3.698, -12.62], [-0.207, 5.346, -11.763], [1.508, 2.63, -10.453], [-4.609, 2.666, -10.433], [3.078, 5.335, -10.403], [-3.062, 5.332, -10.387], [-0.005, 0.04, -10.399], [-1.472, 2.63, -10.369], [-0.037, 5.333, -10.236], [3.062, 3.539, -9.824], [-3.055, 3.539, -9.818], [1.53, 6.218, -9.786], [-6.125, 3.554, -9.748], [-1.559, 0.88, -9.727], [-1.562, 6.245, -9.745], [0.024, 3.555, -9.731], [3.069, 3.553, -7.901], [-3.067, 3.553, -7.894], [-6.144, 3.554, -7.871], [1.537, 6.226, -7.865], [-1.544, 0.886, -7.852], [-1.552, 6.229, -7.851], [0.009, 3.546, -7.845], [-4.603, 4.446, -7.271], [-3.082, 1.786, -7.258], [1.545, 4.445, -7.258], [-1.538, 4.442, -7.259], [-0.002, 7.106, -7.251], [4.597, 4.439, -7.251], [0.002, 1.772, -7.246], [0.002, 1.774, -5.349], [1.543, 4.442, -5.353], [-4.609, 4.443, -5.361], [4.607, 4.439, -5.351], [-3.077, 1.781, -5.352], [-1.539, 4.44, -5.353], [0.0, 7.105, -5.35], [-6.147, 3.553, -4.726], [3.075, 3.55, -4.723], [-3.075, 3.554, -4.725], [-1.54, 6.217, -4.727], [-1.54, 0.889, -4.726], [0.002, 3.554, -4.728], [1.538, 6.216, -4.725], [-6.152, 3.552, -2.832], [3.076, 3.552, -2.832], [-3.076, 3.552, -2.832], [-1.538, 6.215, -2.832], [-1.538, 0.888, -2.832], [0.0, 3.552, -2.832], [1.538, 6.215, -2.832], [-4.614, 2.664, -2.209], [-3.076, 5.327, -2.209], [-1.538, 2.664, -2.209], [0.0, 5.327, -2.209], [0.0, 0.0, -2.209], [1.538, 2.664, -2.209], [3.076, 5.327, -2.209], [-4.614, 2.664, -0.315], [-3.076, 5.327, -0.315], [-1.538, 2.664, -0.315], [0.0, 5.327, -0.315], [0.0, 0.0, -0.315], [1.538, 2.664, -0.315], [3.076, 5.327, -0.315], [-6.152, 3.552, 0.315], [3.076, 3.552, 0.315], [-3.076, 3.552, 0.315], [-1.538, 6.215, 0.315], [-1.538, 0.888, 0.315], [0.0, 3.552, 0.315], [1.538, 6.215, 0.315], [-6.152, 3.552, 2.203], [3.076, 3.552, 2.203], [-3.076, 3.552, 2.203], [-1.538, 6.215, 2.203], [-1.538, 0.888, 2.203], [0.0, 3.552, 2.203], [1.538, 6.215, 2.203], [0.0, 1.776, 2.826], [1.538, 4.44, 2.826], [-4.614, 4.44, 2.826], [4.614, 4.44, 2.826], [-3.076, 1.776, 2.826], [-1.538, 4.44, 2.826], [0.0, 7.103, 2.826], [0.003, 1.777, 4.721], [1.535, 4.439, 4.723], [-4.615, 4.438, 4.723], [4.616, 4.435, 4.723], [-3.074, 1.775, 4.719], [-1.534, 4.439, 4.724], [-0.004, 7.106, 4.723], [-6.154, 3.553, 5.364], [3.072, 3.549, 5.353], [-3.074, 3.55, 5.35], [-1.536, 6.212, 5.361], [-1.531, 0.886, 5.344], [0.0, 3.548, 5.364], [1.534, 6.219, 5.347], [-1.52, 0.884, 7.224], [1.53, 6.223, 7.229], [-3.072, 3.554, 7.233], [3.069, 3.545, 7.238], [-1.533, 6.203, 7.256], [-6.164, 3.552, 7.26], [-0.001, 3.541, 7.261], [3.082, 5.343, 7.804], [-3.084, 5.326, 7.858], [-4.612, 2.676, 7.85], [-1.55, 2.648, 7.867], [0.015, 5.312, 7.874], [-1.54, 7.973, 7.884], [1.534, 2.66, 7.895], [3.094, 5.39, 9.657], [-4.576, 2.724, 9.731], [-3.128, 5.371, 9.761], [-1.589, 2.622, 9.775], [0.056, 5.303, 9.786], [-1.539, 7.901, 9.804], [1.569, 2.702, 9.814], [3.068, 3.663, 10.371], [1.586, 6.265, 10.381], [-1.508, 6.117, 10.394], [-6.168, 3.519, 10.429], [-0.06, 3.499, 10.437], [-3.085, 3.605, 10.451], [-1.508, 0.842, 10.477], [-1.661, 4.547, 12.046], [0.151, 1.812, 12.13], [3.256, 4.963, 12.269], [-5.224, 2.13, 12.307], [-1.632, 2.579, 12.465], [-7.194, 2.518, 12.469], [-3.298, 1.558, 12.515], [1.328, 5.414, 12.574], [-5.529, 4.109, 12.58], [-0.017, 3.782, 12.745], [-3.116, 6.067, 12.894], [-2.71, 4.065, 13.976], [2.618, 4.087, 14.073], [-1.235, 5.32, 14.057], [-4.612, 4.799, 14.105], [-4.35, 2.757, 14.101], [-0.488, 1.355, 14.102], [4.085, 5.388, 14.151], [0.245, 6.72, 14.131], [1.101, 2.679, 14.138], [-1.748, 7.276, 14.155], [-2.428, 2.073, 14.169], [0.699, 4.692, 14.219], [-0.086, 4.004, 15.955], [-3.184, 1.388, 15.934], [-2.415, 6.676, 15.957], [-5.458, 4.061, 15.827], [-2.009, 4.676, 15.882], [-5.102, 2.06, 15.884], [3.36, 4.71, 15.928], [0.301, 2.018, 15.862], [-3.929, 5.37, 15.937], [-7.032, 2.685, 15.859], [1.447, 5.401, 15.978], [-1.615, 2.683, 15.932], [2.585, 4.017, 17.676], [-0.478, 1.367, 17.654], [0.295, 6.692, 17.653], [-2.795, 4.027, 17.66], [0.666, 4.692, 17.691], [-2.399, 2.031, 17.682], [-1.622, 7.364, 17.667], [-4.726, 4.684, 17.663], [-1.254, 5.359, 17.67], [-4.322, 2.693, 17.66], [4.144, 5.362, 17.683], [1.05, 2.692, 17.657], [-2.411, 6.685, 19.407], [-5.484, 4.024, 19.431], [-3.171, 1.36, 19.44], [-0.114, 4.02, 19.434], [3.354, 4.685, 19.422], [0.282, 2.027, 19.424], [-5.092, 2.026, 19.421], [-2.038, 4.687, 19.423], [1.434, 5.355, 19.449], [-1.639, 2.689, 19.444], [-7.012, 2.694, 19.426], [-3.96, 5.347, 19.428], [0.274, 6.676, 21.162], [-2.811, 4.017, 21.182], [-0.496, 1.36, 21.18], [2.567, 4.008, 21.157], [-1.644, 7.348, 21.164], [-4.729, 4.683, 21.209], [-2.411, 2.031, 21.212], [0.64, 4.679, 21.197], [4.131, 5.363, 21.154], [1.041, 2.688, 21.193], [-4.335, 2.691, 21.176], [-1.271, 5.351, 21.188]]}, "structure_relaxed_in_r2scan": {"lattice_angstrom": [[6.152, 5.327, 0.0], [-7.689, 2.664, 0.0], [-0.167, -1.824, 37.779]], "species": ["H", "H", "Hf", "Hf", "H", "Hf", "H", "H", "H", "Hf", "H", "H", "H", "H", "H", "H", "H", "H", "H", "Hf", "H", "Hf", "Hf", "Hf", "H", "Si", "Si", "Si", "Si", "Si", "Si", "Si", "C", "C", "C", "C", "C", "C", "C", "Si", "Si", "Si", "Si", "Si", "Si", "Si", "C", "C", "C", "C", "C", "C", "C", "Si", "Si", "Si", "Si", "Si", "Si", "Si", "C", "C", "C", "C", "C", "C", "C", "Si", "Si", "Si", "Si", "Si", "Si", "Si", "C", "C", "C", "C", "C", "C", "C", "Si", "Si", "Si", "Si", "Si", "Si", "Si", "C", "C", "C", "C", "C", "C", "C", "Si", "Si", "Si", "Si", "Si", "Si", "Si", "C", "C", "C", "C", "C", "C", "C", "Si", "Si", "Si", "Si", "Si", "Si", "Si", "C", "C", "C", "C", "C", "C", "C", "Si", "Si", "Si", "Si", "Si", "Si", "Si", "C", "C", "C", "C", "C", "C", "C", "Si", "Si", "Si", "Si", "Si", "Si", "Si", "C", "C", "C", "C", "C", "C", "C", "Hf", "Hf", "Hf", "Hf", "H", "H", "H", "H", "H", "H", "H", "H", "H", "H", "Hf", "H", "H", "H", "H", "H", "Hf", "Hf", "Hf", "H", "H", "H", "H", "Hf", "Hf", "Hf", "Hf", "H", "H", "H", "H", "H", "H", "H", "H", "Hf", "Hf", "Hf", "Hf", "H", "H", "H", "H", "H", "H", "H", "H", "Hf", "Hf", "Hf", "Hf", "H", "H", "H", "H", "H", "H", "H", "H", "Hf", "Hf", "Hf", "Hf", "H", "H", "H", "H"], "cartesian_positions_angstrom": [[0.845, 1.875, -14.751], [-4.524, 1.87, -14.793], [-2.585, 1.173, -14.755], [-4.92, 3.89, -14.766], [-3.001, 3.191, -14.775], [0.414, 3.861, -14.711], [-0.671, 0.514, -14.694], [3.892, 4.493, -14.697], [2.369, 3.238, -14.712], [-1.876, 6.496, -14.683], [0.071, 5.864, -14.687], [-1.516, 4.502, -14.63], [2.832, 5.764, -13.138], [-5.718, 3.229, -13.126], [-0.997, 7.19, -13.082], [-2.653, 5.801, -13.052], [-0.419, 3.274, -13.046], [-1.877, 1.775, -13.058], [1.253, 4.56, -13.072], [0.075, 1.274, -12.918], [-4.251, 4.474, -13.042], [1.06, 6.63, -12.932], [-2.445, 3.718, -12.842], [3.086, 3.755, -12.709], [-0.084, 5.402, -11.782], [1.508, 2.617, -10.468], [-4.622, 2.623, -10.447], [3.048, 5.341, -10.403], [-3.061, 5.298, -10.427], [0.012, 0.055, -10.445], [-1.492, 2.644, -10.417], [-0.009, 5.343, -10.25], [3.07, 3.531, -9.821], [-3.073, 3.522, -9.78], [1.532, 6.2, -9.696], [-6.123, 3.54, -9.728], [-1.561, 0.881, -9.748], [-1.554, 6.24, -9.778], [0.015, 3.559, -9.748], [3.072, 3.547, -7.891], [-3.073, 3.546, -7.879], [-6.14, 3.548, -7.87], [1.541, 6.216, -7.828], [-1.548, 0.89, -7.872], [-1.551, 6.23, -7.878], [0.006, 3.549, -7.863], [-4.606, 4.443, -7.254], [-3.075, 1.781, -7.231], [1.544, 4.431, -7.238], [-1.538, 4.446, -7.255], [-0.007, 7.1, -7.234], [4.602, 4.44, -7.255], [0.0, 1.773, -7.25], [-0.001, 1.776, -5.355], [1.542, 4.436, -5.346], [-4.61, 4.443, -5.356], [4.608, 4.438, -5.356], [-3.075, 1.78, -5.345], [-1.54, 4.442, -5.356], [-0.004, 7.104, -5.347], [-6.15, 3.554, -4.722], [3.077, 3.549, -4.716], [-3.076, 3.554, -4.718], [-1.542, 6.216, -4.72], [-1.538, 0.886, -4.721], [-0.001, 3.552, -4.722], [1.538, 6.215, -4.719], [-6.152, 3.552, -2.832], [3.076, 3.552, -2.832], [-3.076, 3.552, -2.832], [-1.538, 6.215, -2.832], [-1.538, 0.888, -2.832], [0.0, 3.552, -2.832], [1.538, 6.215, -2.832], [-4.614, 2.664, -2.209], [-3.076, 5.327, -2.209], [-1.538, 2.664, -2.209], [0.0, 5.327, -2.209], [0.0, 0.0, -2.209], [1.538, 2.664, -2.209], [3.076, 5.327, -2.209], [-4.614, 2.664, -0.315], [-3.076, 5.327, -0.315], [-1.538, 2.664, -0.315], [0.0, 5.327, -0.315], [0.0, 0.0, -0.315], [1.538, 2.664, -0.315], [3.076, 5.327, -0.315], [-6.152, 3.552, 0.315], [3.076, 3.552, 0.315], [-3.076, 3.552, 0.315], [-1.538, 6.215, 0.315], [-1.538, 0.888, 0.315], [0.0, 3.552, 0.315], [1.538, 6.215, 0.315], [-6.152, 3.552, 2.203], [3.076, 3.552, 2.203], [-3.076, 3.552, 2.203], [-1.538, 6.215, 2.203], [-1.538, 0.888, 2.203], [0.0, 3.552, 2.203], [1.538, 6.215, 2.203], [0.0, 1.776, 2.826], [1.538, 4.44, 2.826], [-4.614, 4.44, 2.826], [4.614, 4.44, 2.826], [-3.076, 1.776, 2.826], [-1.538, 4.44, 2.826], [0.0, 7.103, 2.826], [0.002, 1.777, 4.719], [1.535, 4.44, 4.721], [-4.616, 4.438, 4.721], [4.616, 4.437, 4.722], [-3.076, 1.778, 4.719], [-1.535, 4.438, 4.723], [-0.004, 7.108, 4.721], [-6.154, 3.556, 5.361], [3.071, 3.55, 5.348], [-3.075, 3.552, 5.349], [-1.534, 6.212, 5.356], [-1.534, 0.889, 5.34], [0.002, 3.549, 5.36], [1.532, 6.22, 5.345], [-1.522, 0.888, 7.222], [1.529, 6.225, 7.228], [-3.073, 3.554, 7.234], [3.066, 3.55, 7.234], [-1.532, 6.213, 7.251], [-6.162, 3.555, 7.258], [0.002, 3.544, 7.257], [3.079, 5.346, 7.803], [-3.083, 5.333, 7.836], [-4.616, 2.677, 7.857], [-1.544, 2.652, 7.858], [0.014, 5.316, 7.874], [-1.539, 7.98, 7.881], [1.534, 2.662, 7.902], [3.087, 5.384, 9.655], [-4.57, 2.726, 9.743], [-3.114, 5.371, 9.728], [-1.575, 2.624, 9.762], [0.042, 5.314, 9.786], [-1.541, 7.923, 9.8], [1.568, 2.699, 9.827], [3.081, 3.647, 10.371], [1.582, 6.263, 10.395], [-1.52, 6.141, 10.388], [-6.167, 3.523, 10.454], [-0.063, 3.505, 10.442], [-3.063, 3.611, 10.406], [-1.523, 0.848, 10.452], [-1.7, 4.583, 12.028], [0.198, 1.855, 12.214], [3.32, 4.966, 12.245], [-5.21, 2.087, 12.334], [-1.606, 2.621, 12.538], [-7.165, 2.549, 12.548], [-3.265, 1.558, 12.558], [1.409, 5.357, 12.616], [-5.445, 4.113, 12.593], [-0.018, 3.876, 12.735], [-3.021, 6.136, 12.908], [-2.74, 4.053, 14.076], [2.627, 4.067, 14.127], [-1.245, 5.297, 14.162], [-4.655, 4.765, 14.209], [-4.369, 2.737, 14.148], [-0.481, 1.346, 14.177], [4.089, 5.386, 14.21], [0.266, 6.712, 14.196], [1.065, 2.669, 14.175], [-1.728, 7.263, 14.206], [-2.425, 2.058, 14.231], [0.701, 4.694, 14.257], [-0.096, 4.003, 16.017], [-3.184, 1.381, 16.005], [-2.425, 6.671, 16.029], [-5.462, 4.051, 15.925], [-2.023, 4.676, 15.965], [-5.106, 2.058, 15.97], [3.364, 4.707, 15.981], [0.289, 2.019, 15.953], [-3.926, 5.382, 16.016], [-7.042, 2.68, 15.941], [1.441, 5.4, 16.038], [-1.616, 2.687, 15.996], [2.59, 4.024, 17.746], [-0.479, 1.362, 17.724], [0.289, 6.689, 17.722], [-2.796, 4.033, 17.742], [0.662, 4.693, 17.747], [-2.397, 2.04, 17.749], [-1.628, 7.369, 17.737], [-4.726, 4.688, 17.742], [-1.265, 5.363, 17.734], [-4.329, 2.709, 17.73], [4.131, 5.369, 17.747], [1.043, 2.701, 17.725], [-2.407, 6.696, 19.508], [-5.479, 4.023, 19.511], [-3.166, 1.366, 19.516], [-0.106, 4.023, 19.514], [3.363, 4.698, 19.506], [0.283, 2.034, 19.508], [-5.094, 2.03, 19.506], [-2.028, 4.705, 19.513], [1.433, 5.362, 19.524], [-1.639, 2.716, 19.506], [-7.022, 2.707, 19.52], [-3.953, 5.367, 19.499], [0.284, 6.682, 21.243], [-2.797, 4.035, 21.268], [-0.478, 1.36, 21.258], [2.575, 4.023, 21.248], [-1.635, 7.361, 21.28], [-4.714, 4.695, 21.288], [-2.389, 2.054, 21.283], [0.652, 4.676, 21.284], [4.136, 5.381, 21.239], [1.057, 2.691, 21.269], [-4.313, 2.71, 21.232], [-1.26, 5.366, 21.275]]}}], "notes_on_the_results": {"notes": ["the search could add or remove atoms at the chemical potentials given, as if from a reservoir, and the interface energy includes what that gained; had the two crystals been their only source, with pure elements left over, the same cells would give 2.11 J/m², or less if those elements reacted in turn", "the learned potential has this contact's own cell up to 5% from r²SCAN's, so its choice of cells, and the strain energy that the interface energy rests on, are less sure"]}, "run_times": ["structure search with the learned potential PET-MAD, 5 runs (222 to 283 atoms): 1,100 to 2,107 s each on 16 vCPUs (AMD EPYC).", "r²SCAN relaxation in our DFT code, 4 runs (222 to 283 atoms): 285 to 796 s each on 16 vCPUs (AMD EPYC, Intel Xeon).", "r²SCAN single point in our DFT code (283 atoms): 2,633 s on 16 vCPUs (AMD EPYC).", "r²SCAN single point in our DFT code, 3 runs (222 to 262 atoms): 163 to 782 s each on 16 vCPUs (AMD EPYC, Intel Xeon)."]}